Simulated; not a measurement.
{"formula": "ZrMnAs2", "space_group": "P4/nmm", "property": "magnetocrystalline anisotropy and orbital moments", "method": {"name": "r²SCAN with spin–orbit coupling, in the projected form, by second variation, summed by tetrahedra", "program": "dft", "known_error": "On 20 ferromagnetic metals in our tests, given their measured structures and orders, it had the measured easy direction for 16 and the anisotropy constant within a factor of two for 10, but another order can reverse its sign. r²SCAN has no unique form for spins that can tilt. On 60 random magnets with small cells, in the DFT code but with smearing, older PAW data and coarser k-meshes, the spin–orbit part in its multicollinear form, which we trust less, differed from the projected form's by a median of 21%, and had the other sign for 6. In the projected form, second variation came within 10% of self-consistent runs for 56 of the 58 of those that had both."}, "notes": ["The anisotropy is for 0 K, and includes the dipolar energy. We haven't tested the orbital moments against measurements.", "An element's sites are numbered as they come in the structure.", "The remaining notes are on the crystal's structure and ground state.", "r²SCAN can give a metal moments that are too large, or that the real one lacks, and can choose the wrong order."], "structure": {"origin_choice": 2, "cell": {"a": 3.799, "c": 9.665}, "sites": [["Zr", "2c", 0.25, 0.25, 0.2797], ["Mn", "2a", 0.75, 0.25, 0], ["As", "2b", 0.75, 0.25, 0.5], ["As", "2c", 0.25, 0.25, 0.8204]], "relaxed_in": "r²SCAN", "starting_structure": "a calculated one from the Alexandria database"}, "values": {"anisotropy_constant_MJ_per_m3": -0.2, "anisotropy_energy_meV_per_magnetic_atom": -0.087, "easy_plane_at_right_angles_to": "c", "direction_is_clear_of_the_k_point_error": true, "field_that_turns_it_out_of_the_plane_T": 0.86, "spin_magnetisation_T": 0.58, "orbital_moments_μB": {"spins along c": {"Zr": -0.002, "Mn": 0.024, "As2": 0.003}, "spins along a": {"Zr": -0.007, "Mn": 0.023, "As2": 0.001}}}, "ground_state": {"method": "r²SCAN", "program": "dft", "energy_above_hull_meV_per_atom": 126, "magnetic_order": "ferromagnetic"}, "notes_on_the_results": {"notes": ["Spin–orbit coupling is added to the collinear state by second variation. In r²SCAN the spin moments within atomic spheres are Zr −0.06, Mn 3.47 μB.", "The spins lie in the plane at right angles to c. Along c they cost 0.087 meV per magnetic atom more, so K = −0.200 MJ/m³, to within about 0.026 from the k-points and how they are summed.", "In meV per magnetic atom, the energy along a less that along c is made of +0.076 from spin–orbit coupling in second variation with smearing, +0.008 from removing the smearing and −0.171 from the dipolar fields between the atoms (without a sample's shape). Half the change in each element's spin–orbit energy is Zr +0.017, Mn +0.039, As +0.016. That splits what two elements cause together equally between them, and would add up to the first part if second order were exact.", "Orbital moments are means over a site's atoms, projected on orthogonalised (Löwdin) atomic orbitals, in second variation, and positive where parallel to the atom's spin.", "As a magnet it has no easy axis, and so no magnetic hardness.", "The dipolar part is summed over the spin density of the run without spin–orbit coupling. It leaves out each atom's field on itself, taking an atom to be all the points that lie nearest to it. With touching spheres as the atoms, it would be −0.168 meV per magnetic atom, in place of −0.171.", "In its projected form, r²SCAN sees the spin density only along the direction that is being tested, so a tilt of the spins away from that direction has no exchange field.", "The finest k-mesh has 2,304 points. The directions' energies are summed on it by tetrahedra, which have no smearing but converge more slowly with the k-mesh. The density, the spin and orbital moments and the elements' shares have a Gaussian smearing of 0.1 eV. The PAW data and the cutoff, of 528 eV, are the defaults of the DFT code."]}, "run_times": {"this_property": ["r²SCAN single point (8 atoms, 288 k-points, spin-polarised): 14 s on 4 vCPUs (Intel Xeon).", "NumPy and SciPy, dipolar sum over the spin density: 3 s on 4 vCPUs (Intel Xeon).", "r²SCAN single point with force-theorem magnetic anisotropy, continued from the converged state (8 atoms, 288 k-points, 2,304-point k-mesh for the non-self-consistent bands, spin-polarised): 1.7 min on 4 vCPUs (Intel Xeon).", "Together these used 7.9 vCPU-minutes."]}}